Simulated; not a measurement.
{"formula": "Pd2Si", "space_group": "R-3m", "property": "electric field gradients and quadrupole couplings", "method": {"name": "r²SCAN", "program": "our DFT code", "known_error": "In our tests on 74 crystals, 83 quadrupole couplings of various elements lay typically 10% from the measured ones, and within 25% four times in five, though small ones can be far off."}, "notes": ["The gradients are for atoms at rest. Vzz is the tensor's principal value of largest size. A coupling is the size of eQVzz/h, for the isotope's tabulated quadrupole moment Q (Stone, IAEA, INDC(NDS)-0833, 2021). A site's number counts its element's sites in the structure's order."], "caution": "Some of these results are doubtful; see the notes after them.", "structure": {"cell": {"a": 4.024, "c": 19.014}, "sites": [["Pd", "6c", 0, 0, 0.1256], ["Pd", "6c", 0, 0, 0.291], ["Si", "6c", 0, 0, 0.4209]], "relaxed_in": "r²SCAN", "starting_structure": "a calculated one from the Alexandria database"}, "values": {"sites": {"Pd1": {"Vzz_1e21_V_per_m2": -2.67, "asymmetry": 0.0, "Vzz_axis": "along c", "isotope": "105Pd", "quadrupole_coupling_size_MHz": 42.6, "highest_NQR_line_MHz": 12.8}, "Pd2": {"Vzz_1e21_V_per_m2": -0.57, "asymmetry": 0.0, "Vzz_axis": "along c (towards a neighbouring Si)", "isotope": "105Pd", "quadrupole_coupling_size_MHz": 9.09, "highest_NQR_line_MHz": 2.73}, "Si": {"Vzz_1e21_V_per_m2": 2.93, "asymmetry": 0.0}}}, "ground_state": {"method": "r²SCAN", "program": "our DFT code", "energy_above_hull_meV_per_atom": 85, "magnetic_order": "none"}, "notes_on_the_results": {"notes": ["By Löwdin's projections, Pd1's d orbitals hold 9.30 electrons, and dxy + dx²−y² − (dxz + dyz)/2 − dz² is −0.15, with z along the axis of Vzz; Pd2's d orbitals hold 9.28 electrons, and dxy + dx²−y² − (dxz + dyz)/2 − dz² is +0.02, with z along the axis of Vzz. These counts move charge from anions to cations, so they compare only between sites with like neighbours, and to about 0.03 electron. A positive imbalance makes Vzz more positive, but uneven p orbitals, which aren't counted, often outweigh it.", "The gradient at Pd1 and Pd2 is what is left of large parts that cancel. In our repeats of gradients over 0.3 × 10²¹ V/m² that passed our other checks, our DFT code's and VASP's sizes differed by over a quarter at 3 of 36 sites of Pd and 12 of 55 of Pt.", "At Si, a coarser mesh of k-points may change the gradient by up to a quarter, or by 0.04 × 10²¹ V/m² where it is small.", "The remaining notes are on the crystal's structure and ground state.", "The crystal lies 85 meV per atom above another structure of this formula, a measured one (COD 9017376) in space group P-62m."]}, "run_times": {"this_property": ["Our DFT code, r²SCAN single point with electric field gradients (6 atoms, 5,324 k-points): 12 s on 16 vCPUs (AMD EPYC).", "Our DFT code, r²SCAN single point with electric field gradients (6 atoms, 2,048 k-points): 16 s on 4 vCPUs (AMD EPYC).", "Our DFT code, r²SCAN single point (6 atoms, 1,323 k-points): 13 s on 4 vCPUs (AMD EPYC).", "Together these used 5.1 vCPU-minutes."]}}